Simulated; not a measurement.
{"formula": "NaBaP3O9", "space_group": "P2_12_12_1", "property": "the band gap in the modified Becke–Johnson potential, a semilocal stand-in for a hybrid", "method": {"name": "the mBJ potential, starting from the crystal as relaxed in r²SCAN", "program": "VASP 6.6.1", "in_general": "Tran and Blaha's potential (2009) is made for gaps. It is self-consistent on the ground state's structure and magnetic order, without spin–orbit coupling. In our tests against measured gaps, it erred by 0.2 eV without bias for 29 common s–p semiconductors, where r²SCAN was 0.55 too low. mBJ averaged 0.7 too low for wide-gap insulators, 0.4 for empty d shells and 1.3 for copper(I). Open d shells can be far off. VASP gives the potential and its levels, and our own scripts find the band edges."}, "structure": {"cell": {"a": 5.773, "b": 11.09, "c": 12.32}, "sites": [["Na", "4a", 0.102, 0.0245, 0.3647], ["Ba", "4a", 0.0965, 0.3925, 0.4176], ["P", "4a", 0.09, 0.2996, 0.6854], ["P", "4a", 0.1022, 0.6512, 0.6438], ["P", "4a", 0.115, 0.9121, 0.6292], ["O", "4a", 0.0106, 0.0611, 0.9275], ["O", "4a", 0.0218, 0.999, 0.5481], ["O", "4a", 0.0846, 0.1805, 0.7593], ["O", "4a", 0.0816, 0.4028, 0.7766], ["O", "4a", 0.1062, 0.7785, 0.58], ["O", "4a", 0.1224, 0.8038, 0.8846], ["O", "4a", 0.1576, 0.062, 0.1807], ["O", "4a", 0.169, 0.3741, 0.1943], ["O", "4a", 0.1845, 0.6931, 0.1271]], "relaxed_in": "r²SCAN", "starting_structure": "a measured one from the Crystallography Open Database"}, "values": {"band_gap_in_mBJ_in_eV": null, "excess_of_the_least_direct_gap_over_the_band_gap_in_mBJ_in_eV": null}, "notes_on_the_results": {"notes": ["Band gap in mBJ, by VASP, on the structure that r²SCAN gave: not settled, since the electrons did not reach self-consistency. VASP's last run ended with a residual of 0.0689 in the density, where under 0.02 is needed."]}, "run_times": {"this_calculation": ["VASP, mBJ ground state and band-edge search, with its SCF unconverged (56 atoms, 12 k-points): 92 min on 16 vCPUs (Intel Xeon)."]}}